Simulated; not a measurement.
{"formula": "InSb3Te6", "space_group": "P2_1/m", "property": "refractive index and optical absorption", "method": {"name": "r²SCAN+rVV10 by independent particles, moved to HSE06's gap, without excitons, local fields, phonons or spin–orbit coupling", "program": "dft", "known_error": "In our tests on 54 crystals with direct gaps over 1.2 eV, it missed the refractive index measured below the gap by 3% on average, while Abbe numbers were about a quarter too high, and absorption near the edge was often only half the measured."}, "notes": ["If p, d or f levels of Sb and Te form a band edge, spin–orbit coupling mixes them, which can brighten a weak or forbidden transition, though not one that parity forbids.", "Coordinates of k are in the reciprocal axes of the conventional cell.", "The remaining notes are on the crystal's structure and ground state.", "Without spin–orbit coupling, a narrow gap in r²SCAN+rVV10 of a compound of Sb, Te, Hg or Tl can be too wide as well as too narrow."], "caution": "Some of these results are doubtful; see the notes after them.", "values": {"refractive_index_at_long_wavelengths": 4.84, "electronic_permittivity": 23.4, "refractive_index_at_589_nm": 5.13, "refractive_index_at_589_nm_by_polarisation": {"at 12° from a": 5.09, "at 39° from c": 4.76, "along b": 5.54}, "birefringence_at_long_wavelengths": 0.873, "birefringence_at_589_nm": 0.781, "abbe_number": null, "onset_of_direct_absorption_at_1_per_μm_eV": 0.69, "onset_above_band_gap_eV": 0.36, "onset_of_direct_absorption_at_10_per_μm_eV": 0.99, "direct_absorption_at_589_nm_per_μm": 57, "efficiency_of_an_ideal_solar_cell_0.5_μm_thick_by_direct_absorption_percent": 5.8}, "structure": {"cell": {"a": 12.768, "b": 4.25, "c": 14.131, "beta": 117.08}, "sites": [["In", "2e", 0.0472, 0.25, 0.4056], ["Sb", "2e", 0.2623, 0.25, 0.7664], ["Sb", "2e", 0.4471, 0.25, 0.3531], ["Sb", "2e", 0.9016, 0.25, 0.0655], ["Te", "2e", 0.1675, 0.25, 0.0917], ["Te", "2e", 0.4877, 0.25, 0.7661], ["Te", "2e", 0.6521, 0.25, 0.5494], ["Te", "2e", 0.6657, 0.25, 0.0717], ["Te", "2e", 0.8355, 0.25, 0.4263], ["Te", "2e", 0.9735, 0.25, 0.743]], "relaxed_in": "r²SCAN+rVV10", "starting_structure": "a calculated one from the Alexandria database"}, "ground_state": {"method": "r²SCAN+rVV10", "program": "dft", "energy_above_hull_meV_per_atom": 72, "magnetic_order": "none"}, "notes_on_the_results": {"notes": ["Every transition is moved up by 0.21 eV, which makes the least direct gap 0.66 eV, as in HSE06. The band gap in HSE06 is 0.34 eV, and without phonons nothing is absorbed between the two.", "The transition across r²SCAN+rVV10's least direct gap, at a point near k = (0.05, 0, 0.39), is weak: its Kane energy 2|p|²/m is 0.15 eV, as a mean over polarisations. The first transition at that point whose mean Kane energy is 1 eV or more lies 0.55 eV higher.", "The polarisations' onsets lie close together: their spread, from where one reaches 1 per μm to where all do, is 0.04 eV.", "Up to 8 eV, the mean ε₂, smoothed, has a peak of 31 at 2.8 eV.", "Light of 589 nm lies above the direct gap, so the index there is the real part of a complex one, which we haven't tested and which can change fast with the wavelength. The mean index doesn't rise from 656 nm to 486, where it is 5.00 and 4.36, so it has no Abbe number.", "Sunlight (AM1.5G) offers 68.2 mA/cm² above the band gap of 0.34 eV, of which a film 500 nm thick on a mirror, with no reflection at its front, absorbs 60.5 by direct transitions. With only the radiative loss of a perfect absorber with that gap, a film's efficiency would be 5.8%.", "Spin–orbit coupling, which is left out, narrows the least direct gap by 0.12 eV, and may move the onsets by as much. A solar cell's efficiency could be far from this one.", "The onsets share the error of HSE06's gap. In our tests on 27 semiconductors to which it gave under 1 eV, HSE06 missed the measured gap by 0.2 eV on average.", "The remaining notes are on the crystal's structure and ground state.", "The ground state's band edges weren't searched for again with spin–orbit coupling, so its gap with that may be too wide."]}, "run_times": {"this_property": ["HSE06 single point with band energies, 3 runs (20 atoms, 18 k-points): from 46 s (bands at 10 k-points) to 64 s (bands at 11 k-points) on 32 vCPUs, summing to 2.7 min.", "r²SCAN+rVV10 single point with independent-particle optics, 2 runs (20 atoms, 48 k-points): 48 s (1 k-point for the optics, 27 empty bands) and 24 min (117 empty bands) on 16 vCPUs (AMD EPYC).", "Together these used 8.0 vCPU-hours."]}}